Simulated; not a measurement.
{"formula": "MnB", "space_group": "Cmcm", "property": "Raman spectrum", "method": {"name": "harmonic modes at Γ, from force constants by displacements in r²SCAN", "program": "The DFT code, with our own scripts for the modes and their symmetries", "known_error": "In our tests on 8 metals, half of 23 measured Raman lines were met within 2.1%, but three were 13 to 15% off."}, "notes": ["Only a few kinds of bond are examined in naming a mode's motion, so it may also stretch others.", "The lines' areas aren't calculated.", "Scattering by magnons is left out.", "The k-points can move a metal's low modes far: in our tests a denser mesh raised one by half in one metal, and made a large imaginary one real in another.", "The remaining notes are on the crystal's structure and ground state.", "r²SCAN can give a metal moments that are too large, or that the real one lacks, and can choose the wrong order."], "caution": "Some of these results are doubtful; see the notes after them.", "structure": {"cell": {"a": 2.972, "b": 7.625, "c": 2.945}, "sites": [["Mn", "4c", 0, 0.1441, 0.25], ["B", "4c", 0, 0.4316, 0.25]], "relaxed_in": "r²SCAN", "starting_structure": "a calculated one from the Materials Cloud three-dimensional crystals database, as copied in the data set Massive Atomic Diversity"}, "values": {"lines_allowed_by_symmetry": 6, "strongest_line_cm-1": null, "strongest_line_percent_of_area": null, "strongest_line_efficiency_1e-9_per_cm_per_sr": null, "total_efficiency_1e-9_per_cm_per_sr": null, "lines": [{"frequency_cm-1": 233, "symmetry": "B1g", "kinetic_energy_and_motion": "Mn 100%"}, {"frequency_cm-1": 277, "symmetry": "B3g", "kinetic_energy_and_motion": "Mn 99%"}, {"frequency_cm-1": 330, "symmetry": "Ag", "kinetic_energy_and_motion": "Mn 98%"}, {"frequency_cm-1": 553, "symmetry": "B1g", "kinetic_energy_and_motion": "B 100%"}, {"frequency_cm-1": 648, "symmetry": "Ag", "kinetic_energy_and_motion": "B 98%; stretches B–B"}, {"frequency_cm-1": 746, "symmetry": "B3g", "kinetic_energy_and_motion": "B 99%; stretches B–B"}], "optical_modes_by_where_symmetry_allows_them": {"Raman": "2Ag + 2B1g + 2B3g", "infrared": "B1u + B2u + B3u"}}, "ground_state": {"method": "r²SCAN", "program": "dft", "energy_above_hull_meV_per_atom": 11, "magnetic_order": "ferromagnetic"}, "notes_on_the_results": {"notes": ["In r²SCAN the crystal has no gap, so any laser would be in resonance.", "A separate calculation of its harmonic spectrum, by frozen waves, found no imaginary mode at its own wavevectors.", "The remaining notes are on the crystal's structure and ground state.", "The crystal lies 11 meV per atom above another structure of this formula, a measured one (COD 4003013) in space group Pnma."]}, "run_times": {"this_property": ["r²SCAN finite-difference Γ-point phonons with their ground state (4 atoms, 6,318 k-points, spin-polarised): 3.6 min on 16 vCPUs (AMD EPYC)."]}}